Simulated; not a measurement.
{"formula": "LaAgTe2", "space_group": "P2_1/c", "property": "band gap", "method": {"name": "HSE06, without phonons or spin–orbit coupling, but for the values that name the coupling", "program": "dft", "known_error": "In our tests on 80 compounds of Cu or Ag, HSE06 missed the measured gap by 0.35 eV on average, and was usually too narrow."}, "notes": ["HSE06's band edges were sought on its k-mesh, at points where the ground state's bands lie at or near their edges, and where its own levels pointed to a narrower gap. So a place that symmetry doesn't fix is usually taken from those bands, and is only rough.", "The change that spin–orbit coupling makes to the gap is from HSE06 made self-consistent with it.", "Coordinates of k are in the reciprocal axes of the conventional cell."], "values": {"band_gap_eV": 1.91, "gap_type": "indirect", "valence_top_at": "near k = (0, 0, 0.13)", "conduction_bottom_at": "Γ", "least_direct_gap_eV": 1.95, "least_direct_gap_at": "near k = (0.06, 0, −0.08)", "band_gap_with_spin_orbit_eV": 1.73, "gap_type_with_spin_orbit": "direct, or nearly so", "least_direct_gap_with_spin_orbit_eV": 1.73}, "structure": {"cell": {"a": 8.012, "b": 8.716, "c": 8.476, "beta": 114.6}, "sites": [["Ag", "4e", 0.2428, 0.2151, 0.3436], ["La", "4e", 0.2474, 0.631, 0.5131], ["Te", "4e", 0.0563, 0.5714, 0.7833], ["Te", "4e", 0.4756, 0.1723, 0.1693]], "relaxed_in": "r²SCAN+rVV10", "starting_structure": "a calculated one from the Alexandria database"}, "ground_state": {"method": "r²SCAN+rVV10", "program": "dft", "energy_above_hull_meV_per_atom": 90, "band_gap_eV": 1.57, "band_gap_with_spin_orbit_eV": 1.46, "magnetic_order": "none"}, "notes_on_the_results": {"notes": ["At their nearest, the two edges' k-points lie 0.11 Å⁻¹ apart.", "The remaining notes are on the crystal's structure and ground state.", "Another structure of this formula, one from Alexandria in space group P2_1/c too but with its atoms arranged differently, lies 84 meV per atom below the crystal."]}, "run_times": {"this_property": ["HSE06 single point with band energies (16 atoms, 20 k-points, bands at 10 k-points): 32 s on 32 vCPUs (Intel Xeon).", "HSE06 single point with band energies (16 atoms, 8 k-points, bands at 4 k-points): 19 s on 16 vCPUs (AMD EPYC).", "HSE06+SOC single point with band energies (16 atoms, 8 k-points, bands at 4 k-points): 3.3 min on 32 vCPUs (Intel Xeon).", "Together these used 2.1 vCPU-hours."]}}